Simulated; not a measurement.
{"formula": "AgI", "space_group": "F-43m", "property": "Seebeck coefficient against doping and temperature", "of": {"carriers": "electrons"}, "method": {"name": "Boltzmann equation at a constant relaxation time, on HSE06's bands with spin–orbit coupling, as our own script fitted them to its levels and r²SCAN's", "program": "The DFT code and BoltzTraP2 26.3.1", "known_error": "In our only tests with gaps over 1 eV in r²SCAN, on three oxides and TiCoSb, whose gaps reach 2.2 eV, it fell short of all 14 measured coefficients, typically by a third."}, "notes": ["BoltzTraP2 interpolated the bands from 59 k-points that symmetry leaves distinct, and misses further points near the edges by about 1 meV.", "Each mass is that of one parabolic band with as many electrons and the same conductivity or Seebeck coefficient.", "While one sign of carrier conducts, the coefficient depends on how the relaxation time changes with energy, and not on its length. The second set of values has scattering in proportion to the density of states, which in doped crystals missed measurements by more, nearly always falling short, and sometimes had the wrong sign.", "The highest power factor is sought among the dopings of 10¹⁷ to 10²¹ per cm³ that give the coefficient the carriers' own sign, and leave the Fermi level within 0.5 eV of the gap.", "Doping only moves the Fermi level in the static crystal's bands, which is crude at 10²¹ per cm³. Phonon drag and polarons are left out, and whether the crystal can be so doped or so heated isn't calculated.", "The remaining notes are on the crystal's structure and ground state.", "A real form can lie above another if it is made at high pressure or temperature. DFT can also misrank two forms, as r²SCAN puts rutile above anatase, and hcp Co above bcc.", "r²SCAN+rVV10 puts Cu's and Ag's filled d levels too high, so such a compound's gap is typically 1 to 2 eV too narrow, and can close.", "With spin–orbit coupling a gap in r²SCAN+rVV10 is usually too narrow, so it needn't be nearer the real one than the gap without."], "caution": "Some of these results are doubtful; see the notes after them.", "values": {"net_doping_per_cm3": [1e+18, 1e+19, 1e+20, 1e+21], "seebeck_coefficient_microvolt_per_K": {"300 K": [-295, -122, -33, null], "600 K": [-386, -198, -64, null], "900 K": [-441, -249, -94, null]}, "seebeck_coefficient_with_scattering_by_density_of_states_microvolt_per_K": {"300 K": [-246, -85, -14, null], "600 K": [-333, -149, -30, null], "900 K": [-385, -194, -49, null]}, "conductivity_over_relaxation_time_1e18_per_ohm_m_s": {"300 K": [0.13, 1.2, 10, null], "600 K": [0.12, 1.2, 10, null], "900 K": [0.11, 1.1, 9.7, null]}, "fermi_level_above_the_conduction_band_bottom_eV": {"300 K": [-0.02, 0.07, 0.32, null], "600 K": [-0.1, 0.04, 0.31, null], "900 K": [-0.2, -0.01, 0.3, null]}, "conductivity_mass_in_electron_masses": {"300 K": [0.22, 0.23, 0.28, null], "600 K": [0.23, 0.24, 0.28, null], "900 K": [0.25, 0.25, 0.29, null]}, "seebeck_mass_in_electron_masses": {"300 K": [0.21, 0.21, 0.23, null], "600 K": [0.22, 0.22, 0.24, null], "900 K": [0.22, 0.22, 0.24, null]}, "highest_power_factor_over_relaxation_time_1e10_W_per_m_K2_s": {"300 K": 1.9, "600 K": 5.1, "900 K": 9.1}, "doping_at_that_power_factor_per_cm3": {"300 K": 8e+18, "600 K": 3e+19, "900 K": 5e+19}, "seebeck_coefficient_at_that_power_factor_microvolt_per_K": {"300 K": -134, "600 K": -133, "900 K": -137}, "gap_of_these_bands_eV": 2.23}, "structure": {"cell": {"a": 6.518}, "sites": [["Ag", "4a", 0, 0, 0], ["I", "4c", 0.25, 0.25, 0.25]], "relaxed_in": "r²SCAN+rVV10", "starting_structure": "a measured one from the Crystallography Open Database"}, "ground_state": {"method": "r²SCAN+rVV10", "program": "dft", "energy_above_hull_meV_per_atom": 22, "magnetic_order": "none"}, "notes_on_the_results": {"notes": ["The bands are r²SCAN's, corrected by a fit to HSE06's own levels at 48 k-points. Near the edges the fit misses a point that is left out of it by about 2 meV, on average.", "The bands have a gap of 2.23 eV, against a gap of 1.60 eV in r²SCAN with spin–orbit coupling.", "Within 0.3 eV of their bottom, the conduction bands have minima at Γ (one valley).", "A null Seebeck coefficient at one doping is where the Fermi level would lie over 0.5 eV beyond the gap, which wasn't calculated.", "The remaining notes are on the crystal's structure and ground state.", "The crystal lies 22 meV per atom above another structure of this formula, one from the Materials Project in space group P6_3mc."]}, "run_times": {"this_property": ["r²SCAN single point, 2 runs (2 atoms): 4 s (5×5×5 k-mesh) and 5 s (8×8×8 k-mesh) on 4 vCPUs (AMD EPYC).", "r²SCAN single point with band energies, 2 runs (2 atoms, 5×5×5 k-mesh): 4 s (bands at 47 k-points) and 4 s (bands at 2 k-points) on 4 vCPUs (AMD EPYC).", "r²SCAN+SOC single point with band energies, 5 runs (2 atoms, 5×5×5 k-mesh): from 8 s (bands at 2 k-points) to 14 s (bands at 36 k-points) on 4 vCPUs (Intel Xeon), summing to 50 s.", "Gaussian-process model of a hybrid's correction to the bands, 3 runs: 1 to 2 s each on 4 vCPUs (AMD EPYC), summing to 5 s.", "HSE06+SOC single point with band energies, 2 runs (2 atoms, 4×4×4 k-mesh, light settings): 45 s (bands at 12 k-points) and 49 s (bands at 28 k-points) on 16 vCPUs (Intel Xeon).", "BoltzTraP2, band interpolation and Boltzmann transport (2 atoms, 8 bands, 59 irreducible k-points): 8 s on 4 vCPUs (AMD EPYC).", "BoltzTraP2, band interpolation and search for valleys (2 atoms, 8 bands, 59 irreducible k-points): 5 s on 4 vCPUs (AMD EPYC).", "Together these used 31 vCPU-minutes."]}}